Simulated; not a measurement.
{"formula": "Hf2PtN", "space_group": "Cmcm", "property": "optical response and colour of a metal", "method": {"name": "r²SCAN", "program": "dft", "known_error": "In our tests on 21 metals, its reflectance near 633 nm missed the measured one by 4 percentage points in the median, but by 19 to 28 in copper, TiN and AuAl₂, and in an earlier test by 38 in VN."}, "notes": ["The spectrum is that of independent particles, without local fields or spin–orbit coupling. The free electrons' damping isn't calculated, but taken as 0.1 eV. The transitions between bands are smeared by 0.1 eV, and their lifetimes, which would smooth peaks and dips, are left out.", "A reflectance is a flat surface's at normal incidence, and the colour is that of its mirror reflection in daylight. They and ε are means over polarisations. The film is free-standing and has that mean ε, and the sunlight is AM1.5G. The sphere is far smaller than the wavelength, and a value for a range is a mean over photon energy.", "The lowest plasmon is taken as the first energy at which ε₁ rises through zero with an ε₂ under 2, or under 5 if that zero is sharp. The strongest peak of energy loss can lie far higher. Over 8 eV ε₁ often grazes zero, so the plasmon can be many eV wide, and another zero could have counted. Its energy hasn't been tested against measurement."], "values": {"unscreened_plasma_energy_of_free_electrons_eV": 4.19, "least_unscreened_plasma_energy_over_polarisations_eV": 2.99, "polarisation_of_plasmon_and_onset": "along a", "lowest_plasmon_eV": 15.07, "interband_onset_eV": null, "reflectance_percent": {"450 nm": 50, "550 nm": 47, "633 nm": 52, "650 nm": 52}, "permittivity_at_633_nm": {"ε1": 3.7, "ε2": 16}, "interband_ε2": {"0.5 eV": 66, "0.75 eV": 40, "1 eV": 24, "1.25 eV": 20, "1.5 eV": 15, "2 eV": 16, "3 eV": 11, "5 eV": 8.8}, "colour_CIELAB": {"L*": 75, "a*": 2, "b*": -1, "C*": 2}, "sunlight_absorbed_by_an_opaque_piece_percent": 45, "daylight_through_a_10_nm_film_percent": 26, "width_of_hyperbolic_range_eV": 0.0, "absorption_of_a_small_sphere_in_water_um2_per_um3": {"400 to 700 nm": 16, "700 to 1350 nm": 5.9}, "mean_interband_ε2_from_800_to_2500_nm": 31}, "structure": {"cell": {"a": 3.171, "b": 16.767, "c": 4.504}, "sites": [["Hf", "4c", 0, 0.1003, 0.25], ["Hf", "4c", 0, 0.2912, 0.25], ["Pt", "4c", 0, 0.4533, 0.25], ["N", "4c", 0, 0.6984, 0.25]], "relaxed_in": "r²SCAN", "starting_structure": "a calculated one from the Alexandria database"}, "ground_state": {"method": "r²SCAN", "program": "dft", "energy_above_hull_meV_per_atom": 118, "magnetic_order": "none"}, "notes_on_the_results": {"notes": ["The free electrons' plasma energy is 4.19 eV (5.1 along a, 3.0 along b and 4.2 along c). The plasmon is given for light polarised along a, where the crystal conducts best. That polarisation's ε₁ first rises through zero at 2.26 eV, but with an ε₂ of 11 that is too damped to count as a plasmon. The lowest zero that is sharp, or has little loss, is the plasmon at 15.07 eV.", "For light polarised along a, the ε₂ of the transitions between bands is already over 1 at 0.3 eV, the lowest energy that is looked at, so no onset is given. A clear window, in which it stays under 1 just above the plasmon, is looked for only where the plasmon lies under 5 eV.", "At 633 nm, by axis, ε is −7.3 + 11i along a, 9.5 + 22i along b and 8.9 + 15i along c. Depending on the polarisation, it reflects 61% along a, 50% along b and 43% along c, a contrast of 18 points.", "The absorption of a small sphere of it in water has no strong, clear peak between 0.5 and 5 eV, but rises to 43 μm² per μm³ by 5 eV. The sphere's plasmon needs ε₁ near −3.5 and a small ε₂.", "From 0.97 eV to 2.26 eV, ε₁ is negative for one polarisation and positive for another, and that is the widest of several such stretches. But to count as hyperbolic it has to be larger in size than ε₂ in both, and no such range is 0.05 eV wide. Within that stretch it comes nearest at 1.55 eV, where ε is −16 + 18i along a, 14 + 16i along b and 5.0 + 12i along c."]}, "run_times": {"this_property": ["r²SCAN single point with independent-particle optics (8 atoms, 560 k-points, 280-point k-mesh for the optics, 143 bands, k·p interpolation between the k-points): 3.1 min on 4 vCPUs (Intel Xeon)."]}}